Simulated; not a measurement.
{"formula": "Sr2Ag5Zn5", "space_group": "Pmmm", "property": "orbital make-up of the electronic states", "method": {"name": "r²SCAN, with Löwdin's projections of the states", "program": "our DFT code", "known_error": "In our tests on 61 crystals, our DFT code and VASP agreed within 0.05 eV on a centre and 1 point on a share nine times in ten, but another choice of orbitals often changes a share by 10 to 60% of itself, and typically moves a centre by 0.1 eV, or by 0.3 for an early metal's d and 0.7 for a metal's p."}, "notes": ["Our DFT code projects the states on free atoms' orbitals, made orthogonal by Löwdin's method, and our own script averages over energy, so counts and shares are approximate.", "A shell's centre is the mean energy of the middle 80% of its filled states, over all its element's atoms, and its marks are the means around their 10% and 90% points. Its count includes its share of the bonds, so a formally empty shell has one too.", "In our tests against measurement (in arXiv:1505.05245 and arXiv:2007.11150), r²SCAN put the d states of Zn and Cd 1.6 to 3.2 eV too high.", "Energies are from the Fermi level, and states are counted down to −12 eV, or −17 for Zn 3d. A shell may have gaps between its marks, so its centre is a mean and needn't be a level. Weight in a distant band can pull a mark far out, and the centre too.", "Densities of states are of both spins, and are converged to about 5%, except beside narrow peaks and in dips. Those at the Fermi level are averaged over about 0.1 eV, so beside a steep edge they take in its tail.", "The empty d shell of Sr is projected on for the shares, and not for the counts.", "The d shell of Sr is wide enough to take in part of the neighbours' states, so its weight at the Fermi level can be too high."], "caution": "Some of these results are doubtful; see the notes after them.", "values": {"filled_shells": {"Ag 4d": {"electrons_per_atom": 9.9, "centre_eV": -5.19, "lower_mark_eV": -6.2, "upper_mark_eV": -4.3}, "Zn 3d": {"electrons_per_atom": 10.0, "centre_eV": -7.53, "lower_mark_eV": -7.9, "upper_mark_eV": -7.0}}, "states_at_the_fermi_level_per_eV_per_atom": 0.39, "mean_states_per_eV_per_atom_in_ranges_from_the_fermi_level": {"−1.5 to 0 eV": 0.33, "−0.3 to 0 eV": 0.41, "0 to 0.3 eV": 0.45, "0 to 1.5 eV": 0.37}, "shares_at_the_fermi_level_percent": {"Sr 4d": 30, "Ag 4d": 4, "Zn 3d": 1, "the rest": 65}, "states_at_the_fermi_level_per_eV_per_atom_of_its_element": {"Sr 4d": 0.71, "Ag 4d": 0.039, "Zn 3d": 0.006}}, "structure": {"cell": {"a": 4.479, "b": 5.455, "c": 9.772}, "sites": [["Sr", "1a", 0, 0, 0], ["Sr", "1g", 0, 0.5, 0.5], ["Ag", "1d", 0.5, 0, 0.5], ["Ag", "2q", 0, 0, 0.3201], ["Ag", "2r", 0, 0.5, 0.1683], ["Zn", "1f", 0.5, 0.5, 0], ["Zn", "4v", 0.5, 0.2501, 0.2461]], "relaxed_in": "r²SCAN", "starting_structure": "a calculated one from the Alexandria database"}, "ground_state": {"method": "r²SCAN", "program": "our DFT code", "energy_above_hull_meV_per_atom": 17, "magnetic_order": "none"}, "notes_on_the_results": {"notes": ["Within 1.5 eV of the Fermi level the density of states, per eV and atom and averaged over about 0.1 eV, is highest (0.48) at +0.30 eV. Within 1.5 eV of the Fermi level it is lowest (0.26) at −1.45 eV.", "The rest of the states lies in shells that aren't named, such as most elements' outer s, or in no orbital, as between the atoms. At the Fermi level it is so large that the named shells are a poor description. Most metals' empty p shells aren't projected on, so their neighbours' counts and shares take in part of that weight."]}, "run_times": {"this_property": ["Our DFT code, r²SCAN single point with density of states, 2 runs (12 atoms, 224 k-points, 1,260-point k-mesh for the density of states): 37 to 38 s each on 16 vCPUs (AMD EPYC).", "Of these, the runs added for the analysis of the shells (methods run: r²SCAN) used 9.9 vCPU-minutes.", "Of these, the runs added for the analysis of the Fermi level (methods run: r²SCAN) used 10 vCPU-minutes.", "A calculation may also rest on runs that weren't added for it."]}}